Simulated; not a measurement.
{"formula": "La6CoIr2", "space_group": "P2_1/c", "property": "electric field gradients and quadrupole couplings", "method": {"name": "r²SCAN", "program": "dft", "known_error": "These runs use's own PAW data, which differ from the ground state's."}, "notes": ["The gradients are for atoms at rest. Vzz is the tensor's principal value of largest size. A coupling is the size of eQVzz/h, for the isotope's tabulated quadrupole moment Q (Stone, IAEA, INDC(NDS)-0833, 2021). A site's number counts its element's sites in the structure's order.", "Spin–orbit coupling is left out, which can move the gradients at and beside Ir. In our tests it moved some heavy elements' by next to nothing, and Bi's in Bi₂Se₃ by over half.", "At La1, La2, La3 and Co, a coarser mesh of k-points may change the gradient by up to a quarter, or by 0.04 × 10²¹ V/m² where it is small.", "The remaining notes are on the crystal's structure and ground state.", "r²SCAN puts the magnetic metals Cr, Fe and Co too low in energy beside many of their compounds, so one that has been made can seem unstable, most of all where that element is among its competing phases."], "caution": "Some of these results are doubtful; see the notes after them.", "values": {"sites": {"La1": {"Vzz_1e21_V_per_m2": -6.36, "asymmetry": 0.57, "isotope": "139La", "quadrupole_coupling_size_MHz": 31.7, "highest_NQR_line_MHz": 6.55}, "La2": {"Vzz_1e21_V_per_m2": 4.46, "asymmetry": 0.96, "isotope": "139La", "quadrupole_coupling_size_MHz": 22.2, "highest_NQR_line_MHz": 4.28}, "La3": {"Vzz_1e21_V_per_m2": -9.97, "asymmetry": 0.46, "isotope": "139La", "quadrupole_coupling_size_MHz": 49.7, "highest_NQR_line_MHz": 10.4}, "Co": {"Vzz_1e21_V_per_m2": 3.92, "asymmetry": 0.22, "isotope": "59Co", "quadrupole_coupling_size_MHz": 39.8, "highest_NQR_line_MHz": 8.49}, "Ir": {"Vzz_1e21_V_per_m2": -23.2, "asymmetry": 0.03, "Vzz_axis": "at 86° to its shortest bond (to La)", "isotope": "191Ir", "quadrupole_coupling_size_MHz": 457, "highest_NQR_line_MHz": 228}}}, "structure": {"cell": {"a": 6.93, "b": 7.418, "c": 12.223, "beta": 120.64}, "sites": [["La", "4e", 0.074, 0.0684, 0.2416], ["La", "4e", 0.2721, 0.686, 0.0895], ["La", "4e", 0.3704, 0.1734, 0.0604], ["Co", "2a", 0, 0, 0], ["Ir", "4e", 0.3227, 0.106, 0.7813]], "relaxed_in": "r²SCAN", "starting_structure": "a calculated one from the Alexandria database"}, "ground_state": {"method": "r²SCAN", "program": "dft", "energy_above_hull_meV_per_atom": 56, "magnetic_order": "none"}, "notes_on_the_results": {"notes": ["Among the atoms of Ir, Vzz lies along 2 different directions.", "By Löwdin's projections in the DFT code, Ir's d orbitals hold 8.11 electrons, and dxy + dx²−y² − (dxz + dyz)/2 − dz² is −0.05, with z along the axis of Vzz. These counts move charge from anions to cations, so they compare only between sites with like neighbours, and to about 0.03 electron. A positive imbalance makes Vzz more positive, but uneven p orbitals, which aren't counted, often outweigh it.", "The gradient at Ir is less sure than the known error says.", "Where the asymmetry is near 1, Vzz's sign and axis say little."]}, "run_times": {"this_property": ["r²SCAN single point with electric field gradients (18 atoms, 360 k-points): 1.7 min on 16 vCPUs (Intel Xeon).", "r²SCAN single point with electric field gradients on a coarser k-mesh as a check (18 atoms, 168 k-points): 3.2 min on 4 vCPUs (Intel Xeon).", "r²SCAN single point (18 atoms, 168 k-points): 78 s on 16 vCPUs (Intel Xeon).", "Together these used 61 vCPU-minutes."]}}